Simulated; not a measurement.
{"formula": "Cu3Mg(OH)6Cl2", "space_group": "P-3m1", "property": "the elastic constants, and the bulk, shear and Young's moduli, in a hybrid", "method": {"name": "small strains in a hybrid, starting from the crystal as relaxed in PBE0", "program": "dft", "run_in": "PBE0", "as_run": ["The DFT code strained the relaxed crystal in PBE0. Its stresses aren't corrected for its coarse k-mesh, since we make no such correction for a magnetic insulator."], "by_quantity": ["bulk modulus: PBE0, Hill's mean"], "in_general": "The crystal is strained slightly along each independent direction, in the hybrid that relaxed it and its own magnetic order. Each cell's atoms are relaxed on a coarse k-mesh, and r²SCAN's change of stress on a fine one corrects for that, except in a magnetic or correlated insulator, or where a strain nearly closes r²SCAN's gap. The moduli are Hill's means at 0 K. The DFT code relaxes the crystal and each strained cell's atoms, and gives the stresses. Our own scripts combine them and fit the constants."}, "notes": ["The DFT code strained the relaxed crystal in PBE0. Its stresses aren't corrected for its coarse k-mesh, since we make no such correction for a magnetic insulator."], "structure": {"cell": {"a": 6.27, "c": 5.803}, "sites": [["Cu", "3e", 0.5, 0, 0], ["Mg", "1a", 0, 0, 0], ["O", "6i", 0.1765, 0.8235, 0.1533], ["H", "6i", 0.199, 0.801, 0.3147], ["Cl", "2d", "1/3", "2/3", 0.6297]], "relaxed_in": "PBE0", "starting_structure": "a measured one from the Crystallography Open Database"}, "values": {"bulk_modulus_in_GPa": 45, "shear_modulus_in_GPa": 27, "Young's_modulus_in_GPa": 67}, "notes_on_the_results": {"notes": ["Elastic constants in GPa (atoms relaxed under strains of about 1%, x along a and y in the plane of a and b): C₁₁ = 111, C₁₂ = 35.3, C₁₃ = 18.7, C₃₃ = 59.9, C₄₄ = 17.7, C₁₄ = 0.7.", "A polycrystal, by Hill's mean: bulk modulus 44.8 GPa, shear modulus 26.7 GPa, Young's modulus 66.8 GPa, Poisson's ratio 0.25."]}, "run_times": {"this_calculation": ["PBE0 relaxation in a fixed cell for the elastic constants, 5 runs (18 atoms, 36 k-points, spin-polarised): from 53 s (4 steps) to 2.5 min (5 steps) on 16 vCPUs, summing to 8.1 min."]}}